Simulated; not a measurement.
{"formula": "Mn2Pd6B", "space_group": "P4/mmm", "property": "electric field gradients and quadrupole couplings", "method": {"name": "r²SCAN", "program": "our DFT code", "known_error": "In our tests on 74 crystals, none a known magnet or with a U, 83 quadrupole couplings lay typically 10% from the measured ones, but small ones can be far off, and in four salts with nearly degenerate d orbitals Fe's Mössbauer splittings were mostly 1.6 to 3 times too large."}, "notes": ["The gradients are for atoms at rest. Vzz is the tensor's principal value of largest size. A coupling is the size of eQVzz/h, for the isotope's tabulated quadrupole moment Q (Stone, IAEA, INDC(NDS)-0833, 2021). A site's number counts its element's sites in the structure's order.", "The gradients are those of the magnetic state, whose order, uneven filling of the orbitals or slight distortion can give a site a gradient or an asymmetry that the structure's symmetry forbids. Where it makes a site's atoms differ, the largest is given. An NQR line leaves out the hyperfine field of that order, which would split it.", "The remaining notes are on the crystal's structure and ground state.", "r²SCAN can give a metal moments that are too large, or that the real one lacks, and can choose the wrong order."], "caution": "Some of these results are doubtful; see the notes after them.", "values": {"sites": {"Mn": {"Vzz_1e21_V_per_m2": -0.09, "asymmetry": 0.0, "isotope": "55Mn", "quadrupole_coupling_size_MHz": 0.68, "highest_NQR_line_MHz": 0.204}, "Pd1": {"Vzz_1e21_V_per_m2": -4.37, "asymmetry": 0.21, "isotope": "105Pd", "quadrupole_coupling_size_MHz": 69.8, "highest_NQR_line_MHz": 20.7}, "Pd2": {"Vzz_1e21_V_per_m2": -3.05, "asymmetry": 0.81, "isotope": "105Pd", "quadrupole_coupling_size_MHz": 48.7, "highest_NQR_line_MHz": 13.3}, "Pd3": {"Vzz_1e21_V_per_m2": 1.82, "asymmetry": 0.0, "isotope": "105Pd", "quadrupole_coupling_size_MHz": 29.1, "highest_NQR_line_MHz": 8.73}, "B": {"Vzz_1e21_V_per_m2": -0.31, "asymmetry": 0.0, "Vzz_axis": "along c (towards a neighbouring Pd)", "isotope": "11B", "quadrupole_coupling_size_MHz": 0.302, "highest_NQR_line_MHz": 0.151}}}, "structure": {"cell": {"a": 4.127, "c": 7.638}, "sites": [["Mn", "2g", 0, 0, 0.2659], ["Pd", "2e", 0, 0.5, 0.5], ["Pd", "2f", 0, 0.5, 0], ["Pd", "2h", 0.5, 0.5, 0.2636], ["B", "1c", 0.5, 0.5, 0]], "relaxed_in": "r²SCAN", "starting_structure": "a calculated one, made by putting other elements into a structure from the Materials Project or the Crystallography Open Database and relaxing it with the learned potential PET-OMat"}, "ground_state": {"method": "r²SCAN", "program": "our DFT code", "energy_above_hull_meV_per_atom": 66, "magnetic_order": "ferromagnetic"}, "notes_on_the_results": {"notes": ["By Löwdin's projections, B's p orbital along the axis of Vzz holds 0.84 electrons, and the two across it 0.85 each on average. These counts move charge from anions to cations, so they compare only between sites with like neighbours, and to about 0.03 electron. In our tests an imbalance of under 0.2 electron followed the gradient poorly.", "The gradient at Pd1, Pd2 and Pd3 is what is left of large parts that cancel. In our repeats of gradients over 0.3 × 10²¹ V/m² that passed our other checks, our DFT code's and VASP's sizes differed by over a quarter at 3 of 36 sites of Pd and 12 of 55 of Pt.", "At Mn, Pd1, Pd2 and Pd3, a coarser mesh of k-points may change the gradient by up to a quarter, or by 0.04 × 10²¹ V/m² where it is small.", "Where the asymmetry is near 1, Vzz's sign and axis say little.", "The remaining notes are on the crystal's structure and ground state.", "The crystal lies 66 meV per atom above another structure of this formula, one from Alexandria in space group Fm-3m."]}, "run_times": {"this_property": ["Our DFT code, r²SCAN single point with electric field gradients, 2 runs (9 atoms, spin-polarised): 39 s (1,440 k-points) and 64 s (3,072 k-points) on 16 vCPUs (AMD EPYC).", "Our DFT code, r²SCAN single point (9 atoms, 784 k-points, spin-polarised): 2.2 min on 4 vCPUs (AMD EPYC).", "Together these used 36 vCPU-minutes."]}}